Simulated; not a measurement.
{"formula": "Tl2Cd(CO3)2", "space_group": "R-3m", "property": "effective masses", "method": {"name": "r²SCAN+rVV10 without spin–orbit coupling or phonons, as the bare bands' conductivity masses, averaged over each edge's carriers at 300 K", "program": "The DFT code and BoltzTraP2 26.3.1", "known_error": "In our tests against HSE06 with spin–orbit coupling, r²SCAN's mean masses were 8% off for the electrons of 12 semiconductors and 13% off for the holes of nine, which were mostly too light."}, "notes": ["A carrier's mass is the harmonic mean over directions.", "The distance to the next band is the least at one k-point, among the states within 0.1 eV of the edge.", "Spin–orbit coupling on its heavy atoms can change the masses markedly.", "Coordinates of k are in the reciprocal axes of the conventional cell.", "The remaining notes are on the crystal's structure and ground state.", "The gap in r²SCAN+rVV10 is typically 20 to 30% too narrow, by our tests."], "caution": "Some of these results are doubtful; see the notes after them.", "structure": {"cell": {"a": 5.354, "c": 18.964}, "sites": [["Tl", "6c", 0, 0, 0.2096], ["Cd", "3a", 0, 0, 0], ["C", "6c", 0, 0, 0.4041], ["O", "18h", 0.1388, 0.8612, 0.5941]], "relaxed_in": "r²SCAN+rVV10", "starting_structure": "a calculated one from the Alexandria database"}, "values": {"electron_mass_mₑ": 0.62, "electron_masses_by_direction_mₑ": {"in the ab plane": 0.48, "along c": 1.5}, "electron_density_of_states_mass_mₑ": 0.68, "effective_density_of_conduction_states_at_300_K_per_cm3": 1.4e+19, "conduction_bottom_at": "Γ", "distance_to_the_next_conduction_band_eV": 1.22, "hole_mass_mₑ": 2.7, "hole_masses_by_direction_mₑ": {"in the ab plane": 1.9, "along c": 44}, "hole_density_of_states_mass_mₑ": 5.0, "effective_density_of_valence_states_at_300_K_per_cm3": 2.8e+20, "valence_top_at": "Γ", "distance_to_the_next_valence_band_eV": 0.05}, "ground_state": {"method": "r²SCAN+rVV10", "program": "dft", "energy_above_hull_meV_per_atom": 28, "magnetic_order": "none"}, "notes_on_the_results": {"notes": ["HSE06 puts the valence top near k = (0.24, 0.38, 1), so the holes' masses may differ from these.", "The remaining notes are on the crystal's structure and ground state.", "The crystal's strongest bonds, judged by their lengths, formed layers before its relaxation, and now form a three-dimensional network."]}, "run_times": {"this_property": ["r²SCAN+rVV10 single point with band energies (11 atoms, 108 k-points, bands at 40 k-points): 8 s on 4 vCPUs (Intel Xeon).", "r²SCAN+rVV10 single point with band energies, 4 runs (11 atoms, 108 k-points): from 8 s (bands at 261 k-points) to 37 s (bands at 237 k-points) on 16 vCPUs (Intel Xeon), summing to 62 s.", "BoltzTraP2, band interpolation and Boltzmann transport (11 atoms, 4 bands, 514 irreducible k-points): 6 s on 4 vCPUs (AMD EPYC).", "Together these used 17 vCPU-minutes."]}}